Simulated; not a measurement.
{"formula": "Li2Nb4O11", "space_group": "C2/m", "property": "phonon spectrum", "method": {"name": "harmonic phonons by finite displacements in r²SCAN+rVV10", "program": "Our DFT code for the forces and phonopy 4.13 for the interpolation, with our own scripts for the force constants and sums", "known_error": "In our tests of r²SCAN, 11 of 136 crystals with a measured structure had an imaginary mode, and in 7 crystals whose lowest mode was at 20i to 73i cm⁻¹, VASP's lay within 9 cm⁻¹ of it."}, "notes": ["The force constants are from frozen waves at 6 distinct wavevectors, on a superlattice that is at least 7 Å across.", "The LO–TO splitting is from Born charges and ε∞ found by perturbation theory in our DFT code with r²SCAN.", "The optical frequencies at Γ are without the shift of the longitudinal modes.", "The zone's boundary is listed only where a wave doubles the cell.", "The dispersion's lines are in the reciprocal axes of the conventional cell, and run from Γ up to the wave that doubles the primitive cell. A point with * is interpolated, which is least sure for the lowest branches, and can make a real mode imaginary. At ζ = 0 the longitudinal modes have their shift for that direction. On a superlattice under 10 Å across, a low mode with * can be off by half or more, as one was in our test of HfVGe.", "A negative frequency is an imaginary one.", "Wavevectors q are in the reciprocal axes of the conventional cell.", "The remaining notes are on the crystal's structure and ground state.", "In a wide-gap oxide of Ti, V, Nb, Ta, Mo or W, the gap in r²SCAN+rVV10 is typically 0 to 15% below the measured edge of absorption, by our tests."], "caution": "Some of these results are doubtful; see the notes after them.", "structure": {"cell": {"a": 15.499, "b": 3.735, "c": 9.365, "beta": 124.78}, "sites": [["Li", "4i", 0.0991, 0, 0.7317], ["Nb", "4i", 0.1509, 0, 0.1342], ["Nb", "4i", 0.3667, 0, 0.57], ["O", "2a", 0, 0, 0], ["O", "4i", 0.1688, 0, 0.4166], ["O", "4i", 0.1685, 0, 0.9676], ["O", "4i", 0.3127, 0, 0.3338], ["O", "4i", 0.348, 0, 0.788], ["O", "4i", 0.4966, 0, 0.3301]], "relaxed_in": "r²SCAN+rVV10", "starting_structure": "a calculated one from the Materials Project"}, "values": {"has_imaginary_modes": true, "most_imaginary_frequency_cm-1": -200, "most_imaginary_at": "Γ", "highest_frequency_cm-1": 1029, "optical_frequencies_at_gamma_cm-1": [-200, -198, 91, 96, 109, 112, 117, 131, 133, 142, 149, 157, 174, 199, 208, 212, 212, 224, 226, 231, 245, 262, 269, 270, 273, 273, 294, 325, 365, 399, 435, 469, 482, 486, 497, 528, 554, 566, 571, 660, 688, 689, 744, 806, 889, 903, 986, 990], "highest_longitudinal_frequency_at_gamma_cm-1": 1029, "frequencies_at_zone_boundary_cm-1": {"q = (1, 0, 0)": [-199, -199, 31, 62, 68, 85, 90, 96, 102, 131, 139, 156, 159, 171, 180, 186, 194, 195, 196, 198, 210, 230, 236, 236, 252, 264, 266, 275, 290, 340, 365, 370, 392, 462, 479, 480, 494, 498, 532, 553, 572, 578, 660, 688, 688, 777, 855, 894, 956, 977, 997], "q = (0, 0, 1/2)": [-199, -198, 56, 57, 59, 65, 99, 100, 111, 115, 125, 151, 161, 162, 176, 178, 186, 192, 199, 210, 223, 230, 231, 241, 254, 261, 266, 267, 287, 329, 356, 385, 390, 466, 480, 482, 491, 498, 553, 553, 564, 572, 660, 688, 699, 809, 832, 890, 918, 987, 1024], "q = (1, 0, 1/2)": [-199, -199, -43, 38, 66, 81, 112, 112, 120, 126, 130, 131, 159, 166, 171, 183, 199, 202, 203, 217, 234, 241, 242, 247, 257, 266, 268, 281, 286, 311, 329, 369, 396, 435, 477, 482, 505, 517, 523, 554, 559, 571, 660, 689, 693, 735, 852, 899, 925, 999, 1004], "q = (1/2, 1/2, 1/2)": [-149, -112, -82, -79, 89, 92, 109, 116, 145, 146, 152, 152, 171, 174, 175, 176, 201, 206, 221, 230, 234, 248, 296, 304, 310, 318, 340, 340, 344, 381, 386, 387, 399, 402, 411, 417, 450, 454, 516, 534, 563, 643, 644, 770, 791, 811, 845, 901, 902, 961, 970], "q = (1/2, 1/2, 0)": [-149, -116, -91, -72, 80, 101, 119, 119, 132, 139, 151, 157, 167, 170, 176, 182, 202, 215, 215, 237, 237, 245, 296, 299, 311, 320, 341, 342, 344, 382, 384, 389, 401, 405, 407, 414, 450, 452, 516, 536, 563, 640, 646, 762, 804, 811, 840, 900, 902, 961, 970]}, "dispersion_cm-1": {"(ζ, 0, 0)": {"ζ = 0": [-200, -198, 0, 0, 0, 94, 96, 109, 112, 117, 133, 142, 147, 149, 174, 199, 199, 208, 212, 218, 224, 231, 234, 245, 269, 270, 273, 273, 294, 324, 342, 365, 399, 468, 476, 486, 497, 497, 532, 554, 566, 571, 660, 689, 744, 774, 812, 903, 958, 989, 990], "ζ = 1/2*": [-199, -199, 15, 35, 47, 90, 97, 102, 109, 119, 133, 142, 153, 160, 172, 188, 199, 200, 209, 210, 221, 231, 232, 252, 256, 266, 266, 277, 290, 333, 355, 365, 397, 466, 476, 483, 494, 502, 533, 553, 569, 572, 660, 689, 706, 780, 838, 899, 958, 982, 996], "ζ = 1": [-199, -199, 31, 62, 68, 85, 90, 96, 102, 131, 139, 156, 159, 171, 180, 186, 194, 195, 196, 198, 210, 230, 236, 236, 252, 264, 266, 275, 290, 340, 365, 370, 392, 462, 479, 480, 494, 498, 532, 553, 572, 578, 660, 688, 688, 777, 855, 894, 956, 977, 997]}, "(0, ζ, 0)": {"ζ = 0": [-198, -164, 0, 0, 0, 91, 96, 109, 116, 117, 131, 136, 142, 149, 157, 174, 199, 208, 212, 212, 224, 226, 245, 262, 269, 270, 273, 273, 285, 294, 325, 365, 399, 435, 469, 482, 486, 497, 528, 566, 571, 660, 688, 689, 744, 806, 834, 889, 903, 986, 990], "ζ = 1/2*": [-149, -109, -91, -77, 83, 98, 110, 121, 128, 143, 147, 165, 169, 172, 177, 187, 192, 208, 224, 234, 235, 246, 297, 301, 309, 318, 338, 345, 345, 382, 384, 389, 396, 404, 410, 416, 449, 453, 517, 535, 562, 643, 644, 770, 791, 812, 844, 901, 902, 961, 970], "ζ = 1": [-199, -199, 31, 62, 68, 85, 90, 96, 102, 131, 139, 156, 159, 171, 180, 186, 194, 195, 196, 198, 210, 230, 236, 236, 252, 264, 266, 275, 290, 340, 365, 370, 392, 462, 479, 480, 494, 498, 532, 553, 572, 578, 660, 688, 688, 777, 855, 894, 956, 977, 997]}, "(0, 0, ζ)": {"ζ = 0": [-200, -198, 0, 0, 0, 91, 96, 109, 112, 117, 133, 142, 148, 149, 157, 174, 199, 208, 212, 215, 224, 226, 231, 245, 269, 270, 273, 273, 294, 312, 348, 365, 399, 454, 477, 486, 497, 515, 536, 554, 566, 571, 660, 689, 744, 765, 846, 897, 903, 990, 1024], "ζ = 1/4*": [-199, -198, 28, 34, 49, 82, 86, 111, 115, 121, 123, 139, 155, 157, 168, 178, 196, 200, 205, 212, 224, 225, 230, 249, 257, 266, 268, 276, 284, 323, 355, 373, 395, 461, 477, 485, 490, 510, 542, 553, 568, 572, 660, 689, 716, 791, 840, 892, 913, 988, 1024], "ζ = 1/2": [-199, -198, 56, 57, 59, 65, 99, 100, 111, 115, 125, 151, 161, 162, 176, 178, 186, 192, 199, 210, 223, 230, 231, 241, 254, 261, 266, 267, 287, 329, 356, 385, 390, 466, 480, 482, 491, 498, 553, 553, 564, 572, 660, 688, 699, 809, 832, 890, 918, 987, 1024]}}, "density_of_states": {"bin_width_cm-1": 100, "percent_of_modes": [6, 21, 18, 14, 9, 6, 4, 4, 5, 6, 0], "percent_imaginary": 5.9}, "mean_frequency_cm-1": null, "zero_point_energy_meV_per_atom": null, "vibrational_entropy_J_per_K_mol_atoms": null, "isochoric_heat_capacity_J_per_K_mol_atoms": null}, "ground_state": {"method": "r²SCAN+rVV10", "program": "our DFT code", "energy_above_hull_meV_per_atom": 111, "magnetic_order": "none"}, "notes_on_the_results": {"notes": ["There are imaginary modes at 6 of the 6 wavevectors that were calculated. The lowest calculated mode is 200i cm⁻¹ at Γ. It has 92% of its kinetic energy on Li, and moves the atoms mostly along b. Li moves furthest. So the crystal would distort at 0 K, unless zero-point motion prevents it. Heat can make such a structure stable, which harmonic phonons can't show.", "The sums over the modes don't count as values, since they need every mode to be real. With every imaginary mode, which is 5.9% of all, taken as a real one of the same size, the sums over the zone give a mean frequency of 372 cm⁻¹, a zero-point energy of 69.1 meV per atom, and at 298 K an entropy of 20.9 and a heat capacity of 18.7 J/(K·mol of atoms). The lowest gap in the spectrum runs from 857 to 883 cm⁻¹.", "The remaining notes are on the crystal's structure and ground state.", "Another structure of this formula, one from the Materials Project in space group C2/c, lies 56 meV per atom below the crystal."]}, "run_times": {"this_property": ["Our DFT code, r²SCAN+rVV10 single point (17 atoms, 96 k-points): 18 s on 4 vCPUs (AMD EPYC).", "Our DFT code, r²SCAN+rVV10 single point, 146 runs: from 6 s (17 atoms, 96 k-points) to 22 s (34 atoms, 48 k-points) on 16 vCPUs (AMD EPYC), summing to 39 min.", "Our DFT code, r²SCAN DFPT permittivity and Born charges with their ground state (17 atoms, 40 k-points, further k-points of its own for the field's response): 14 s on 16 vCPUs (AMD EPYC).", "phonopy, phonon spectrum and thermal properties from given force constants (17 atoms): 9 s on 4 vCPUs (AMD EPYC).", "phonopy, phonon density of states from given force constants (17 atoms): 4 s on 4 vCPUs (AMD EPYC).", "phonopy, phonon dispersion from given force constants (17 atoms): 2 s on 4 vCPUs (AMD EPYC).", "Together these used 11 vCPU-hours."]}}